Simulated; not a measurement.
{"formula": "CaMn2HfO6", "space_group": "R3", "property": "magnetic ordering temperature, exchange couplings and magnons", "method": {"name": "r²SCAN linear response, with a classical Monte Carlo", "program": "The DFT code and UppASD 6.0.2"}, "notes": ["These values belong to the calculated collinear order, which may well not be the real one, and another order would have others.", "The spins are turned slightly, with all the electrons free to relax, and the energy is mapped on E = −Σ J e·e over pairs of unit vectors, so a positive J favours parallel spins.", "The response leaves out the U with which the crystal was relaxed.", "The model leaves out anisotropy, which can hold a collinear order against a small gain.", "The Curie–Weiss temperature is much rougher than an ordering temperature, and can have the wrong sign where couplings compete.", "A coupling's neighbours are the number of such pairs that an atom of its first site has, on average.", "An element's sites are numbered as they come in the structure.", "The values leave out spin–orbit coupling.", "The remaining notes are on the crystal's structure and ground state.", "In our tests on oxides, the gap in r²SCAN with a U missed measured ones by 0.5 eV on average, and was about as often too wide as too narrow.", "r²SCAN+U can choose the wrong magnetic order, or give one to a crystal that really has none."], "caution": "Some of these results are doubtful; see the notes after them.", "values": {"curie_temperature_K": null, "mean_field_temperature_K": null, "curie_weiss_temperature_K": 141, "model_keeps_the_order": false, "magnon_bandwidth_meV": null, "mean_spins_with_what_they_induce_μB": {"Mn1": 3.32, "Mn2": 4.68}, "chief_couplings": [{"pair": "Mn1–Mn2", "distance_Å": 3.78, "neighbours": 3, "J_meV": -2.2}, {"pair": "Mn1–Mn2", "distance_Å": 3.99, "neighbours": 3, "J_meV": 16.5}, {"pair": "Mn2–Mn2", "distance_Å": 5.3, "neighbours": 6, "J_meV": -0.6}, {"pair": "Mn2–Mn2", "distance_Å": 5.67, "neighbours": 6, "J_meV": 0.4}, {"pair": "Mn2–Mn2", "distance_Å": 7.76, "neighbours": 6, "J_meV": -0.9}]}, "structure": {"cell": {"a": 5.295, "c": 14.338}, "sites": [["Ca", "3a", 0, 0, 0], ["Mn", "3a", 0, 0, 0.2149], ["Mn", "3a", 0, 0, 0.7269], ["Hf", "3a", 0, 0, 0.5172], ["O", "9b", 0.0412, 0.3639, 0.7969], ["O", "9b", 0.0815, 0.7421, 0.2845]], "relaxed_in": "r²SCAN+U (U = 1.7 eV on Mn)", "starting_structure": "a calculated one from the Alexandria database"}, "ground_state": {"method": "r²SCAN+U", "program": "dft", "energy_above_hull_meV_per_atom": 72, "magnetic_order": "ferromagnetic"}, "notes_on_the_results": {"notes": ["In this calculation it is an insulator.", "All of one atom's couplings add up to: Mn1 +42.8, Mn2 +36.8 meV. The model fades them out between 7 and 14 Å, and each sum is of the faded ones, though the chief couplings are given whole.", "Cooled in UppASD, the model ends in another collinear order, 7.7 meV per spin below this order. That gain is 27.9% of the cooled state's energy. In that state the Mn1–Mn2 pairs at 3.78 Å that are parallel in this order have a mean cosine of −1.00, and the Mn2–Mn2 pairs at 7.76 Å that are parallel in this order have a mean cosine of −1.00.", "In a classical Monte Carlo (UppASD) the cooled state orders at 134 K, against 213 K in mean field. Since that state isn't the collinear order that was calculated, neither of its temperatures is given as a value. Couplings from small turns may not hold so far from the calculated order, so they suggest only that turning some spins would lower it.", "The response is on a k-mesh of 245 points, with a smearing of 0.05 eV.", "With the same couplings, quantum spins that all had one S would have mean-field and Curie–Weiss temperatures (S + 1)/S times as large as these classical ones. But the model's moments differ in size, and if the real spins do too, no such factor holds.", "For Cr, Mn, Fe and Ni, r²SCAN's couplings are usually too strong (judging by Alaei et al., arXiv:2504.15764). Classical spins order too low, which partly hides that in the temperature."]}, "run_times": {"this_property": ["r²SCAN single point (10 atoms, 5×5×5 k-mesh, spin-polarised, light settings): 14 s on 4 vCPUs (AMD EPYC).", "r²SCAN single point with exchange couplings (10 atoms, 245 k-points, spin-polarised): 8.1 min on 4 vCPUs (Intel Xeon).", "UppASD, classical Heisenberg Monte Carlo temperature scan with the model's ground state (2 spins and 188 couplings per cell, supercells of some thousands of spins): 2.1 min on 2 vCPUs (AMD EPYC).", "Together these used 37 vCPU-minutes."]}}